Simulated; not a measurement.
{"formula": "Gd2Mn2O7", "space_group": "Fd-3m", "property": "refractive index and optical absorption", "method": {"name": "r²SCAN+U by independent particles, moved to HSE06's gap, without excitons, local fields, phonons or spin–orbit coupling", "program": "dft", "known_error": "We have no test on magnets, and in our tests on 54 other crystals with direct gaps over 1.2 eV, it missed the refractive index measured below the gap by 3% on average."}, "notes": ["In a magnet one shift for all transitions is crude, and those within an ion's own shell, which colour many such crystals, are missing. r²SCAN+U misplaces the f levels of Gd, so the transitions from or to them are unreliable.", "The onsets share the error of HSE06's gap. In our tests on 44 magnetic insulators of 3d metals, HSE06 missed the measured gap, mostly an edge of absorption, by 0.7 eV on average, and was usually too wide.", "The remaining notes are on the crystal's structure and ground state.", "In our tests on oxides, the gap in r²SCAN with a U missed measured ones by 0.5 eV on average, and was about as often too wide as too narrow.", "r²SCAN+U can choose the wrong magnetic order, or give one to a crystal that really has none."], "caution": "Some of these results are doubtful; see the notes after them.", "values": {"refractive_index_at_long_wavelengths": 2.48, "electronic_permittivity": 6.14, "refractive_index_at_589_nm": 2.69, "abbe_number": null, "onset_of_direct_absorption_at_1_per_μm_eV": 2.7, "onset_above_band_gap_eV": 0.29, "onset_of_direct_absorption_at_10_per_μm_eV": 2.99, "direct_absorption_at_589_nm_per_μm": 0, "efficiency_of_an_ideal_solar_cell_0.5_μm_thick_by_direct_absorption_percent": 9.3}, "structure": {"origin_choice": 2, "cell": {"a": 10.007}, "sites": [["Gd", "16c", 0, 0, 0], ["Mn", "16d", 0.5, 0.5, 0.5], ["O", "8a", 0.125, 0.125, 0.125], ["O", "48f", 0.4236, 0.125, 0.125]], "relaxed_in": "r²SCAN+U (U = 1.7 eV on Mn)", "starting_structure": "a guess, made by putting other elements into another crystal's structure, and relaxing or resizing it with learned potentials"}, "ground_state": {"method": "r²SCAN+U", "program": "dft", "energy_above_hull_meV_per_atom": 0, "magnetic_order": "ferromagnetic"}, "notes_on_the_results": {"notes": ["Every transition is moved up by 0.92 eV, which makes the least direct gap 2.41 eV, as in HSE06. That is also its band gap.", "The transition across r²SCAN+U's least direct gap, at Γ, is weak: its Kane energy 2|p|²/m is 0.07 eV, as a mean over polarisations. Several states lie at each end, and the Kane energy is summed over those at one end. The first transition at that point whose mean Kane energy is 1 eV or more lies 0.50 eV higher.", "Up to 9 eV, the mean ε₂, smoothed by 0.1 eV, has peaks of 6.0 at 3.4 eV, 6.4 at 4.6 eV, 6.7 at 5.2 eV and 4.7 at 6.7 eV.", "The index rises by 0.2546 from 656 to 486 nm, for an Abbe number of 6.7, which doesn't count, since the crystal absorbs at or near those wavelengths.", "Sunlight (AM1.5G) offers 7.4 mA/cm² above the band gap of 2.41 eV, of which a film 500 nm thick on a mirror, with no reflection at its front, absorbs 4.8. With only the radiative loss of a perfect absorber with that gap, a film's efficiency would be 9.3%.", "The remaining notes are on the crystal's structure and ground state.", "The gap depends on the magnetic order: on the k-points of the final runs in r²SCAN+U, an order with opposed spins at +6.5 meV per Gd or Mn atom has a gap about 0.4 eV wider than the given order's."]}, "run_times": {"this_property": ["HSE06 single point with band energies (22 atoms, 3×3×3 k-mesh, bands at 3 k-points, spin-polarised): 57 s on 16 vCPUs (Intel Xeon).", "r²SCAN+U single point with independent-particle optics (22 atoms, 6×6×6 k-mesh, 254 bands, k·p interpolation between the k-points, spin-polarised): 3.3 min on 4 vCPUs (Intel Xeon).", "r²SCAN+U single point with independent-particle optics (22 atoms, 6×6×6 k-mesh, 1 k-point for the optics, 96 empty bands, spin-polarised): 42 s on 16 vCPUs (Intel Xeon).", "Together these used 40 vCPU-minutes."]}}